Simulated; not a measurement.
{"material": "amorphous Sb₅₅Ge₁₀Te₂₆Se₉", "family": "selector and phase-change alloys", "design": {"base": "Sb", "second": "Se", "second_percent": 9, "third": "Te", "third_percent": 26, "fourth": "Ge", "fourth_percent": 10}, "nominal_atomic_percent": {"Ge": 10.0, "Sb": 55.0, "Se": 9.0, "Te": 26.0}, "method": "One cell of this glass, which learned potentials quenched from the melt and DFT then relaxed. One cell's values scatter about the glass's. The melts were cooled under a load, which was chosen to bring six trial glasses near their measured densities. So fast a quench leaves more disorder than a real glass has, and the composition may really crystallise or unmix. VASP then calculated the cells in r²SCAN+rVV10 at one k-point, without spin. A cell counts as relaxed if no force is over 0.15 eV/Å. A learned potential proposes how the ions follow a strain or a field, and directions in which it slides are pinned. That can leave one cell's modulus a fifth too high. The moduli are Voigt's averages, an upper bound. Neighbours are counted within 0.4 Å of the sum of their covalent radii but not across four-membered rings, and their means are over the atoms. The mean bond length averages each kind of bond's median. The formation energy is from the elements' crystals and molecules, whose runs had their own cutoff and k-meshes, with no correction. The electrons' responses are plain r²SCAN's. The spectrum is of independent electrons on a finer mesh, with the empty bands raised by HSE06's shift. Tauc's line is fitted where α is 100,000 to 400,000 per cm. The index is at 1550 nm, from that spectrum alone. The index leaves out the defects' absorption, below the Tauc gap or under 0.25 eV in r²SCAN. A nearly gapless cell's index can be a fifth from the others'.", "check_against_measurements": {"summary": "Against measurements on chalcogenide films and glasses, this method's mean error, and its root-mean-square error in a change, were: density 3% low and 4% (32 cases, and 1 with no value); Young's modulus 14% low and 20% (32 cases); index 7% high and 11% (18 cases); dielectric constant κ 4% high and 24% (8 cases, and 2 with no value); Tauc gap 22% low and 29% (27 cases). Over amorphous materials of all sorts, they were 1% high and 2% for 50 bond lengths, and 1% high and 13% for 53 coordination numbers. Between like materials the Tauc gap did no better than predicting no change. There were too few cases to judge dielectric constant κ. No formation energy or thermal conductivity was compared.", "properties": {"density": {"bar": "met", "least_change_taken_as_resolved": "10%"}, "Young's modulus": {"bar": "missed, with an error in a change of 20%, against a bar of 13% and 44% for predicting no change", "least_change_taken_as_resolved": "22%"}, "refractive index": {"bar": "missed, with an error in a change of 11%, against a bar of 3.5% and 22% for predicting no change", "least_change_taken_as_resolved": "13%"}, "mean bond length": {"bar": "missed, with an error in a change of 2.7% among films, against a bar of 2% and 22% for predicting no change", "least_change_taken_as_resolved": "4%"}, "mean coordination number": {"bar": "missed, with an error in a change of 13% (15% among films), against a bar of 10% and 69% for predicting no change", "least_change_taken_as_resolved": "17%"}}, "failed": {"Tauc gap, between like materials": "an error in a change of 29%, against a bar of 9% and 24% for predicting no change"}}, "atoms_in_the_cell": {"Ge": 10, "Sb": 54, "Se": 9, "Te": 26}, "density_g_per_cm3": 5.913, "youngs_modulus_gpa": 26.614, "mean_coordination": 2.828, "mean_bond_length_angstrom": 2.819, "formation_energy_ev_per_atom": 0.038, "refractive_index": 5.438, "tauc_gap_ev": 0.398, "bulk_modulus_gpa": 19.319, "shear_modulus_gpa": 10.474, "hse06_gap_between_levels_at_gamma_ev": 0.601, "failures": ["It gave no response to a field. Its gap in r²SCAN is under 0.25 eV, which is too narrow for a finite field."], "structure_from_the_learned_potential": {"cubic_cell_side_angstrom": 14.486, "positions_angstrom": {"Ge": [[10.127, 6.615, 9.677], [5.815, 7.12, 12.359], [3.904, 2.391, 14.258], [13.401, 4.63, 10.062], [9.961, 2.593, 14.152], [13.385, 12.207, 3.279], [7.883, 6.058, 8.896], [8.185, 1.203, 7.274], [4.633, 13.241, 6.82], [3.054, 4.644, 13.495]], "Sb": [[0.709, 10.433, 6.12], [5.591, 2.56, 8.089], [10.937, 6.604, 14.386], [11.526, 11.674, 12.932], [11.606, 4.245, 1.694], [11.244, 10.282, 5.175], [13.277, 8.268, 11.16], [6.265, 11.317, 8.009], [12.375, 13.991, 6.811], [9.465, 8.659, 3.501], [1.653, 1.398, 7.887], [1.885, 2.345, 3.615], [7.934, 5.588, 12.93], [2.896, 8.154, 5.123], [0.643, 6.378, 2.245], [5.201, 5.338, 2.811], [10.159, 2.63, 9.579], [8.004, 9.512, 14.096], [14.214, 0.661, 1.407], [6.565, 13.974, 0.719], [14.366, 4.896, 5.964], [2.86, 12.629, 2.763], [3.756, 13.603, 10.657], [13.709, 9.624, 3.755], [1.254, 10.509, 13.841], [7.19, 8.784, 5.359], [12.0, 14.176, 11.6], [7.373, 3.405, 0.152], [8.205, 2.304, 3.608], [14.374, 7.945, 13.843], [11.67, 7.549, 6.056], [5.224, 8.136, 3.404], [3.573, 8.823, 12.973], [10.405, 8.348, 11.756], [8.327, 12.144, 6.155], [2.439, 5.267, 4.318], [11.181, 13.352, 4.261], [8.713, 13.01, 13.568], [0.497, 4.622, 12.737], [9.465, 10.958, 1.671], [2.517, 9.102, 9.127], [8.305, 6.253, 6.198], [0.769, 1.815, 11.928], [7.43, 11.328, 11.682], [4.109, 4.841, 6.924], [4.514, 7.77, 7.469], [9.423, 0.905, 12.026], [8.279, 6.976, 0.978], [12.169, 1.551, 3.326], [3.505, 1.929, 10.04], [5.381, 10.025, 0.811], [1.959, 7.042, 11.09], [10.079, 10.928, 10.523], [12.862, 1.599, 13.528]], "Se": [[9.201, 4.623, 2.698], [7.164, 14.386, 5.405], [6.372, 4.578, 5.177], [3.482, 6.41, 0.532], [13.597, 12.63, 0.958], [12.854, 5.84, 3.544], [2.347, 0.71, 13.775], [14.079, 2.313, 5.32], [4.077, 10.334, 10.832]], "Te": [[12.185, 8.901, 0.917], [4.527, 2.005, 2.265], [4.555, 12.432, 13.949], [0.548, 3.792, 1.098], [9.873, 13.605, 8.196], [1.491, 4.42, 8.351], [0.808, 13.412, 4.639], [3.635, 1.442, 5.779], [14.252, 7.933, 7.32], [7.013, 11.861, 2.77], [13.886, 11.017, 11.264], [2.1, 9.985, 2.099], [4.28, 5.29, 11.181], [4.247, 11.436, 4.911], [10.962, 4.49, 11.618], [9.735, 0.711, 1.67], [5.988, 1.698, 12.802], [6.708, 8.092, 10.053], [11.632, 5.104, 7.976], [2.342, 12.804, 8.342], [7.308, 3.785, 10.077], [12.953, 11.383, 7.7], [13.144, 2.025, 9.485], [6.526, 13.57, 9.79], [9.973, 2.565, 5.757], [9.78, 8.681, 7.833]]}}, "structure_relaxed_by_dft": {"cubic_cell_side_angstrom": 14.708, "positions_angstrom": {"Ge": [[10.149, 6.998, 9.671], [5.899, 7.339, 12.676], [3.893, 2.34, 14.468], [13.487, 4.79, 10.414], [9.809, 2.488, 14.468], [13.69, 12.487, 3.384], [7.92, 6.197, 9.018], [8.32, 1.277, 7.436], [4.856, 13.431, 6.866], [3.252, 4.678, 13.704]], "Sb": [[0.606, 10.458, 6.205], [5.742, 2.74, 8.32], [10.769, 6.568, 14.512], [11.748, 11.804, 13.124], [11.468, 4.149, 1.258], [11.284, 10.449, 5.103], [13.446, 8.39, 11.311], [6.547, 11.544, 8.083], [12.643, 14.251, 7.069], [9.494, 8.606, 3.513], [1.823, 1.42, 7.974], [2.099, 2.288, 3.713], [7.973, 5.63, 13.2], [2.848, 8.106, 5.242], [0.542, 6.396, 2.343], [5.527, 5.553, 2.656], [10.595, 2.885, 9.626], [7.9, 9.507, 14.33], [14.525, 0.63, 1.412], [6.769, 14.24, 0.687], [14.559, 4.921, 5.92], [3.061, 12.567, 2.843], [3.967, 13.925, 10.795], [13.824, 9.869, 3.776], [1.098, 10.628, 14.04], [7.265, 8.81, 5.402], [12.261, 14.36, 11.867], [7.299, 3.453, 0.195], [8.405, 2.337, 3.689], [14.451, 8.056, 14.055], [11.747, 7.769, 6.021], [5.179, 8.277, 3.496], [3.536, 9.188, 13.103], [10.596, 8.506, 11.915], [8.495, 12.523, 6.119], [2.341, 5.286, 4.381], [11.634, 13.896, 4.414], [8.935, 13.199, 13.745], [0.647, 4.631, 13.124], [9.582, 10.864, 1.708], [2.525, 9.142, 9.246], [8.307, 6.212, 6.241], [0.763, 1.88, 12.184], [7.532, 11.462, 11.937], [4.074, 4.898, 7.091], [4.522, 7.831, 7.556], [9.628, 0.831, 12.204], [8.109, 6.959, 1.12], [12.582, 1.73, 3.394], [3.623, 2.046, 10.175], [5.458, 10.39, 0.974], [2.089, 7.233, 11.394], [10.212, 11.118, 10.745], [13.073, 1.612, 13.831]], "Se": [[9.392, 4.661, 2.781], [7.239, 0.045, 5.506], [6.439, 4.667, 5.235], [3.741, 6.439, 0.505], [13.64, 12.904, 1.03], [13.079, 5.846, 3.626], [2.371, 0.613, 13.885], [14.428, 2.29, 5.426], [4.033, 10.553, 10.877]], "Te": [[12.248, 8.76, 0.953], [4.66, 2.122, 2.265], [4.883, 12.635, 13.996], [0.622, 3.819, 1.156], [10.063, 13.819, 8.25], [1.536, 4.551, 8.471], [1.047, 13.622, 4.551], [3.816, 1.561, 5.881], [14.278, 8.067, 7.442], [7.237, 12.093, 2.788], [14.045, 11.137, 11.333], [2.021, 10.035, 2.071], [4.357, 5.461, 11.388], [4.382, 11.448, 5.089], [11.134, 4.436, 11.929], [9.924, 0.676, 1.798], [6.028, 1.654, 13.052], [6.727, 8.201, 10.222], [11.736, 5.308, 8.298], [2.543, 13.091, 8.483], [7.451, 3.925, 10.282], [13.055, 11.532, 7.676], [13.426, 2.168, 9.619], [6.739, 13.735, 9.945], [10.156, 2.59, 5.866], [9.936, 8.949, 7.896]]}}, "run_times": ["melt and quench on a learned NEP in LAMMPS, and an anneal on PET-MAD-S 1.6, 6 runs (99 to 101 atoms): 623 to 1,812 s each on 4 vCPUs (AMD EPYC, Intel Xeon).", "r²SCAN+rVV10 relaxation in VASP, 6 runs (99 to 101 atoms): 607 to 1,502 s each on 16 vCPUs (AMD EPYC, Intel Xeon).", "r²SCAN response to a field in VASP, with no result, 3 runs: 62 to 108 s each on 16 vCPUs (AMD EPYC, Intel Xeon).", "r²SCAN+rVV10 elastic constants in VASP, 6 runs (99 to 101 atoms): 702 to 1,425 s each on 16 vCPUs (AMD EPYC, Intel Xeon).", "HSE06 levels in VASP, 4 runs (99 to 101 atoms): 182 to 249 s each on 16 vCPUs (AMD EPYC, Intel Xeon).", "r²SCAN optical spectrum in VASP, 4 runs (99 to 101 atoms): 414 to 837 s each on 16 vCPUs (AMD EPYC, Intel Xeon).", "r²SCAN response to a field in VASP (99 atoms): 7,025 s on 16 vCPUs (Intel Xeon).", "r²SCAN+rVV10 force constants in VASP (99 atoms): 1,148 s on 16 vCPUs (Intel Xeon)."]}